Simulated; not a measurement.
{"formula": "C14H8CuN8", "space_group": "Cc", "property": "magnetic ground state among collinear orders", "method": {"name": "r²SCAN+rVV10", "program": "dft", "known_error": "On insulators without a U in our tests, it told rightly whether a magnet has a net moment or is an antiferromagnet in 124 of 135, missed measured ordered moments by 0.4 μB on average, and gave an order to 9 of 22 that really have none. Its competing phases and elements may have used one too. Put on one zero, their energies agreed within 0.13 meV per atom in nine of ten, but about one magnetic run in fifty ended in another state."}, "notes": ["The moments are spins alone, and a site's is that within a sphere whose radius is about 0.4 of its atom's shortest bond.", "A label such as N5 counts that element's sites, in the structure's order.", "Without a U, the gap in r²SCAN+rVV10 of a compound with moments on an open d shell can be several times too narrow."], "caution": "Some of these results are doubtful; see the notes after them.", "structure": {"cell": {"a": 8.509, "b": 17.388, "c": 9.834, "beta": 113.76}, "sites": [["Cu", "4a", -0.0003, 0.1871, -0.0068], ["C", "4a", -0.0024, 0.2297, 0.3442], ["C", "4a", 0.0279, 0.0963, 0.7289], ["C", "4a", 0.0403, 0.0222, 0.1251], ["C", "4a", 0.054, 0.4318, 0.0272], ["C", "4a", 0.0881, 0.3537, 0.026], ["C", "4a", 0.1499, 0.3908, 0.7378], ["C", "4a", 0.146, 0.3723, 0.3792], ["C", "4a", 0.1747, 0.2395, 0.4015], ["C", "4a", 0.2553, 0.0993, 0.4425], ["C", "4a", 0.2988, 0.1764, 0.4439], ["C", "4a", 0.3853, 0.0447, 0.486], ["C", "4a", 0.396, 0.1779, 0.1343], ["C", "4a", 0.3933, 0.2056, 0.8047], ["C", "4a", 0.4686, 0.1334, 0.8218], ["N", "4a", 0.0085, 0.0845, 0.0783], ["N", "4a", 0.059, 0.3295, 0.6829], ["N", "4a", 0.0964, 0.0447, 0.6763], ["N", "4a", 0.2486, 0.4406, 0.7906], ["N", "4a", 0.2456, 0.31, 0.4193], ["N", "4a", 0.2498, 0.1936, 0.0867], ["N", "4a", 0.4638, 0.1988, 0.4863], ["N", "4a", 0.4845, 0.3508, 0.2788], ["H", "4a", 0.1591, 0.4724, 0.064], ["H", "4a", 0.1226, 0.0826, 0.4101], ["H", "4a", 0.2111, 0.4271, 0.3919], ["H", "4a", 0.2176, 0.3321, 0.06], ["H", "4a", 0.2551, 0.2122, 0.7606], ["H", "4a", 0.3542, 0.0156, 0.989], ["H", "4a", 0.3912, 0.0819, 0.7884], ["H", "4a", 0.4427, 0.3274, 0.8299]], "relaxed_in": "r²SCAN+rVV10", "starting_structure": "a measured one from the Crystallography Open Database"}, "values": {"magnetic_order": "ferromagnetic", "kind_of_order_is_decided_in_this_method": false, "net_moment_μB_per_formula_unit": 1.0, "magnetisation_T": 0.035, "site_moments_μB": {"Cu": 0.68, "N5": 0.07, "N7": 0.06}}, "ground_state": {"method": "r²SCAN+rVV10", "program": "dft", "energy_above_hull_meV_per_atom": 291}, "notes_on_the_results": {"notes": ["The lowest orders that were compared lie within 1 meV per magnetic atom of each other, so in this method the crystal would order only below about 10 K, if at all, unless other pairs of spins couple more strongly.", "Its volume ends 6% smaller and its cell's c ends 6% shorter than in the measured structure from which it began. The calculation leaves out thermal and zero-point expansion.", "The magnetic order is undecided, since the lowest states are too close to rank with confidence. One of them has opposed spins and no net moment, and the values are for another.", "This is the lowest state found from ten collinear starts. The gap depends on the order: in r²SCAN+rVV10 and on the same k-points, another state, with opposed spins and no net moment, has a gap that is 0.10 eV wider."]}}